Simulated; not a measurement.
{"formula": "K2SnCl6", "space_group": "P2_1/c", "property": "Bader charges", "method": {"name": "r²SCAN+rVV10, with Bader's analysis of the density", "program": "our DFT code", "known_error": "In our tests on over 100 crystals, our DFT code's and VASP's mean charges of an element differed by 0.01 e in the median, and by about 0.3 e at most, in perchlorates, where our DFT code's match a calculation with all the electrons."}, "notes": ["A Bader charge is not an oxidation state: in a salt it's usually smaller, and in an alloy it also counts how the atoms share the space.", "Our own script averages the atoms' charges, and gives any maximum of the density on a bond between two like atoms of a non-metal or metalloid to those atoms.", "The values leave out spin–orbit coupling.", "The remaining notes are on the crystal's structure and ground state.", "The gap of a halide in r²SCAN+rVV10 is typically 25 to 35% too narrow, by our tests."], "values": {"mean_charges_e": {"K": 0.88, "Sn": 2.13, "Cl": -0.65}, "mean_basin_volumes_Å3": {"K": 21.4, "Sn": 12.3, "Cl": 31.3}}, "structure": {"cell": {"a": 6.971, "b": 7.027, "c": 12.095, "beta": 124.76}, "sites": [["K", "4e", 0.2633, 0.044, 0.7514], ["Sn", "2a", 0, 0, 0], ["Cl", "4e", 0.1887, 0.0006, 0.2431], ["Cl", "4e", 0.2287, 0.7197, 0.0237], ["Cl", "4e", 0.3086, 0.2065, 0.0293]], "relaxed_in": "r²SCAN+rVV10", "starting_structure": "a calculated one from the Materials Project"}, "ground_state": {"method": "r²SCAN+rVV10", "program": "our DFT code", "energy_above_hull_meV_per_atom": 0, "magnetic_order": "none"}, "run_times": {"this_property": ["Our DFT code, r²SCAN+rVV10 single point with Bader charges (18 atoms, 90 k-points): 15 s on 16 vCPUs (AMD EPYC)."]}}